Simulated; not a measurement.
{"formula": "Ca5Ta4O15", "space_group": "P-3m1", "property": "band gap under pressure", "method": {"name": "r²SCAN, from cells of slightly less and more volume with the shape and atoms relaxed, at 0 K", "program": "dft", "known_error": "In our tests of r²SCAN on nine mostly stiff crystals without moments, the gap's dE/d ln V was on average 1.0 eV from the measured one and its dE/dP 7 meV per GPa, though a soft crystal's error per GPa can be many times that."}, "notes": ["The slopes leave out spin–orbit coupling, which can change them.", "The remaining notes are on the crystal's structure and ground state.", "In a wide-gap oxide of Ti, V, Nb, Ta, Mo or W, the gap in r²SCAN is typically 0 to 15% below the measured edge of absorption, by our tests.", "With spin–orbit coupling a gap in r²SCAN is usually too narrow, so it needn't be nearer the real one than the gap without."], "caution": "Some of these results are doubtful; see the notes after them.", "structure": {"cell": {"a": 5.575, "c": 11.34}, "sites": [["Ca", "1a", 0, 0, 0], ["Ca", "2d", "1/3", "2/3", 0.2385], ["Ca", "2d", "1/3", "2/3", 0.5463], ["Ta", "2c", 0, 0, 0.319], ["Ta", "2d", "1/3", "2/3", 0.8951], ["O", "3e", 0.5, 0, 0], ["O", "6i", 0.1625, 0.8375, 0.8058], ["O", "6i", 0.1723, 0.8277, 0.3941]], "relaxed_in": "r²SCAN", "starting_structure": "a calculated one from the Materials Project"}, "values": {"gap_slope_with_pressure_meV_per_GPa": null, "gap_slope_with_log_volume_eV": null, "least_direct_gap_slope_with_log_volume_eV": null, "hydrostatic_bulk_modulus_GPa": 138}, "ground_state": {"method": "r²SCAN", "program": "dft", "energy_above_hull_meV_per_atom": 90, "band_gap_eV": 3.6, "band_gap_with_spin_orbit_eV": 3.48, "magnetic_order": "none"}, "notes_on_the_results": {"notes": ["With 2% less and more volume (steps of 0.02 in ln V), and the shape and atoms relaxed, the pressure changes by +2.88 and −2.64 GPa, which is a bulk modulus of 138 GPa. Each 1% of volume changes a by 0.28% and c by 0.43%.", "The r²SCAN gap changes by −7 meV when squeezed and by −2 meV when stretched. Those make no single slope. The squeezed side alone gives a dE/d ln V of 0.34 eV and the stretched side −0.11, and neither counts as a result.", "The least direct gap changes by −16 meV when squeezed and by +5 meV when stretched. Those make no single slope. The squeezed side alone gives a dE/d ln V of 0.82 eV and the stretched side 0.26, and neither counts as a result.", "A small strain leads to a lower energy, so the structure may be unstable, and these results are for it with its symmetry kept.", "The remaining notes are on the crystal's structure and ground state.", "Another structure of this formula, one built by analogy with a form of Sr₅Ta₄O₁₅, in space group P-3c1, lies 88 meV per atom below the crystal."]}, "run_times": {"this_property": ["r²SCAN relaxation in a fixed cell, 5 runs (24 atoms, 196 k-points): from 10 s (5 steps) to 38 s (6 steps) on 16 vCPUs (AMD EPYC), summing to 1.8 min.", "r²SCAN single point with band energies, 3 runs (24 atoms, 36 k-points): from 9 s (bands at 37 k-points) to 10 s (bands at 43 k-points) on 16 vCPUs (AMD EPYC), summing to 29 s.", "Together these used 36 vCPU-minutes."]}}